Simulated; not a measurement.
{"formula": "TiCu2Zn", "space_group": "P4/mmm", "property": "electric field gradients and quadrupole couplings", "method": {"name": "r²SCAN", "program": "dft", "known_error": "In our tests on 74 crystals, none a known magnet or with a U, 83 quadrupole couplings lay typically 10% from the measured ones, but small ones can be far off, and in four salts with nearly degenerate d orbitals Fe's Mössbauer splittings were mostly 1.6 to 3 times too large."}, "notes": ["The gradients are for atoms at rest. Vzz is the tensor's principal value of largest size. A coupling is the size of eQVzz/h, for the isotope's tabulated quadrupole moment Q (Stone, IAEA, INDC(NDS)-0833, 2021).", "The gradients are those of the magnetic state, whose order, uneven filling of the orbitals or slight distortion can give a site a gradient or an asymmetry that the structure's symmetry forbids. Where it makes a site's atoms differ, the largest is given. An NQR line leaves out the hyperfine field of that order, which would split it.", "The remaining notes are on the crystal's structure and ground state.", "r²SCAN can give a metal moments that are too large, or that the real one lacks, and can choose the wrong order."], "caution": "Some of these results are doubtful; see the notes after them.", "values": {"sites": {"Ti": {"Vzz_1e21_V_per_m2": 1.67, "asymmetry": 0.0, "isotope": "49Ti", "quadrupole_coupling_size_MHz": 9.99, "highest_NQR_line_MHz": 2.14}, "Cu": {"Vzz_1e21_V_per_m2": -0.83, "asymmetry": 0.0, "Vzz_axis": "along c", "isotope": "63Cu", "quadrupole_coupling_size_MHz": 4.43, "highest_NQR_line_MHz": 2.22}, "Zn": {"Vzz_1e21_V_per_m2": -0.09, "asymmetry": 0.0, "isotope": "67Zn", "quadrupole_coupling_size_MHz": 0.26, "highest_NQR_line_MHz": 0.078}}}, "structure": {"cell": {"a": 2.818, "c": 6.726}, "sites": [["Ti", "1a", 0, 0, 0], ["Cu", "2h", 0.5, 0.5, 0.2688], ["Zn", "1b", 0, 0, 0.5]], "relaxed_in": "r²SCAN", "starting_structure": "a calculated one from the Open Quantum Materials Database"}, "ground_state": {"method": "r²SCAN", "program": "dft", "energy_above_hull_meV_per_atom": 75, "magnetic_order": "ferromagnetic"}, "notes_on_the_results": {"notes": ["By Löwdin's projections, Cu's d orbitals hold 9.74 electrons, and dxy + dx²−y² − (dxz + dyz)/2 − dz² is +0.01, with z along the axis of Vzz. These counts move charge from anions to cations, so they compare only between sites with like neighbours, and to about 0.03 electron. A positive imbalance makes Vzz more positive, but uneven p orbitals, which aren't counted, often outweigh it.", "At Ti and Zn, a coarser mesh of k-points may change the gradient by up to a quarter, or by 0.04 × 10²¹ V/m² where it is small.", "The remaining notes are on the crystal's structure and ground state.", "The crystal lies 75 meV per atom above another structure of this formula, one from the Materials Project in space group Fm-3m."]}, "run_times": {"this_property": ["r²SCAN single point with electric field gradients, 2 runs (4 atoms, spin-polarised): 37 s (18,502 k-points) and 46 s (7,200 k-points) on 16 vCPUs.", "r²SCAN single point (4 atoms, 4,608 k-points, spin-polarised): 2.2 min on 4 vCPUs (Intel Xeon).", "Together these used 31 vCPU-minutes."]}}